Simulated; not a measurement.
{"step": "Al(CH3CH(CH2)CH3)3* → Al(CH3CH(CH2)CH3)2* + CH3CH(CH2)CH3*", "abbreviations": {"CH3CH(CH2)CH3": "isobutyl, C4H9"}, "face": "Al₃Sc(111)", "about": "Part of a network of reactions for the thermal atomic layer deposition of Al3Sc on itself. The slab was cut from the crystal at rev-vdW-DF2's lattice (a = 4.094 Å), and is 7.3 Å thick, with its lowest 50% of atoms held and Al and Sc outermost. In rev-vdW-DF2 it had the lowest surface energy of 9 endings of 5 low-index faces that aren't polar, each in its smallest cell, at chemical potentials midway between those of the film's equilibria with its two neighbouring solids. In rev-vdW-DF2's tests of this slab with Cl, CO and an adatom, a finer k-mesh than the energies' moved an energy of adsorption by up to 0.03 eV (2.3%), a wider cell (where the site was the same) by 0.04 eV (2.8%), and more held layers by 0.11 eV (7.6%), where the percentages are of those energies' mean size.", "method": "Plane-wave PAW DFT in our DFT code. rev-vdW-DF2 made the structures and vibrations, from starts that learned potentials proposed, and r²SCAN+rVV10, optB88-vdW and RPBE are single points on those structures. optB88-vdW is close kin to rev-vdW-DF2, so their agreement shows little, and RPBE has no dispersion, so it binds large fragments too weakly. A star marks what is adsorbed. Each fragment is alone in its cell on a clean face, where a film that grows is crowded and rough. Energies are electronic, with no zero-point energy unless they say so. The slab is Al84Sc28, with its lowest 56 atoms held, in a cell of 2.03 nm² by 27.5 Å, with a dipole correction. Its k-mesh is 2×2 shifted for structures and 2×2 shifted for energies, which are extrapolated from a Gaussian smearing of 0.2 eV. Each energy had a search for lower electronic states. rev-vdW-DF2's also tested for a magnet, and the other methods have spin only where it found one. Wavenumbers are with the slab held still, so by the reduced mass the stretch of a bond to one of its atoms is too low, by up to about half where that atom is much the lighter. Reactants and products are each at their lowest found, and apart, from runs that aren't among those timed here. For a metal complex that any cycle doses, a whole silane, H2, O2, O3 and N2O, that is only among the forms in which it lands from the gas. Free molecules and solids were relaxed in rev-vdW-DF2 too, in cells and meshes of their own, and each method has one cutoff for them and the slab. Atoms count as bonded within 1.22 times the sum of their covalent radii plus 0.1 Å, and hollows of different stacking aren't told apart.", "search": "The learned potential PET-MAD began 18 scans and 40 guesses with the bonds half made, and refined the lowest, which it also tried at 24 other places. Another learned potential climbed from 32 copies of the lowest tops. DFT tried 4 of the lowest paths, and a lower one may exist. Moves between sites and conformers are taken to be faster than the step. One calculator jumped between all these structures, which is the likely cause of any warning on its trajectory's energy.", "known_errors": ["Against 15 barriers of small molecules on Ru, Rh, Ir and NiAl, derived from measurements (three are those of functionals that match molecular beams, one of them RPBE), the mean absolute error was 0.41 eV (46% of the mean size) in rev-vdW-DF2, 0.50 (55%) in r²SCAN+rVV10, 0.35 (39%) in optB88-vdW and 0.16 (18%) in RPBE. On average rev-vdW-DF2 put the 7 from the gas 0.56 eV (77%) too low, the 5 splittings on the surface 0.29 eV (31%) too low and the 3 recombinations 0.28 eV (22%) too high. In rev-vdW-DF2, 29 differences between them of over 0.2 eV (0.87 on average) were 58% off, and 86% had the right sign. So rev-vdW-DF2 missed our pass mark (0.2 eV and 25%, with differences under 50% off and 85% right in sign). RPBE met it. Trends between faces are barely tested. No measured case had a halogen, a precursor or a large ligand, or was on Mo or a silicide.", "In all 26 whole reactions that were checked against tabulated enthalpies (of metal halides, carbonyls and RuO₄), all four methods put the way from the gaseous precursor to the film too far uphill, by a mean 1.6 to 1.9 eV a molecule (47% to 57% of the mean size). Their spread doesn't show this error, and how it's shared among the steps is unknown.", "A random 162 steps were searched again on PET-MAD alone, about three times as hard and from another seed. In rev-vdW-DF2 its top was over 0.1 eV lower (about 14% of a typical barrier) in 24, and that much higher in 11. Only 10 of the lower ones were converged saddles that lead to the products, and those were at most 0.5 eV lower.", "As a test of the program alone, VASP made r²SCAN+rVV10 single points on the same structures for 1099 steps of smaller fragments without spin. Its barriers differed from our DFT code's by a mean 0.004 eV (0.6% of their mean size), and by at most 0.03."], "outcome": "The top is a saddle that was converged on DFT's forces, with a negative curvature along its mode. DFT relaxations from its two sides gave the structures before and after it. Those could stop at 0.05 eV/Å, so either may be a shelf and no true minimum.", "top_above_the_reactants_eV": {"rev-vdW-DF2": 0.26, "r²SCAN+rVV10": 0.24, "optB88-vdW": 0.3, "RPBE": 0.31, "range": "0.07 eV, 25% of their mean size (0.06 eV without RPBE)"}, "top_above_the_free_molecule_eV": {"rev-vdW-DF2": -1.31, "r²SCAN+rVV10": -1.35, "optB88-vdW": -1.39, "RPBE": 0.68, "range": "2.07 eV, 175% of their mean size (0.08 eV without RPBE)", "signs": "differ, but only by RPBE's"}, "reaction_energy_eV": {"rev-vdW-DF2": -0.43, "r²SCAN+rVV10": -0.48, "optB88-vdW": -0.35, "RPBE": -0.51, "range": "0.16 eV, 36% of their mean size (0.13 eV without RPBE)", "signs": "agree"}, "rates": {"about": "By transition-state theory, at kT/h over the highest in free energy of the top and the two sides, with no tunnelling, diffusion or count of equivalent paths. Where two fragments meet, a constant is per site, and is to be multiplied by both coverages. The adsorbate's atoms vibrate harmonically on a rigid slab, with imaginary modes and those under 50 cm⁻¹ raised to that, which understates the entropy of what is loosely bound.", "°C": [200, 300, 400], "forward": {"rev-vdW-DF2_zero_point_change_to_the_top_eV": 0.01, "rev-vdW-DF2_prefactor_over_the_top_at_300_°C_per_s": "5.6e+11", "log10_rate_constant_per_s": {"rev-vdW-DF2": [8.9, 9.4, 9.7], "r²SCAN+rVV10": [9.1, 9.5, 9.8], "optB88-vdW": [8.5, 9.0, 9.4], "RPBE": [8.3, 8.9, 9.3], "range": [0.8, 0.6, 0.5], "range_without_RPBE": [0.6, 0.5, 0.4]}}, "backward": {"rev-vdW-DF2_zero_point_change_to_the_top_eV": 0.01, "rev-vdW-DF2_prefactor_over_the_top_at_300_°C_per_s": "3.4e+11", "log10_rate_constant_per_s": {"rev-vdW-DF2": [4.1, 5.4, 6.3], "r²SCAN+rVV10": [3.7, 5.1, 6.0], "optB88-vdW": [4.5, 5.7, 6.6], "RPBE": [2.7, 4.2, 5.3], "range": [1.8, 1.5, 1.3], "range_without_RPBE": [0.8, 0.6, 0.6]}}, "from_the_gas": {"about": "Of an ideal gas that is trapped at every collision, and then either leaves or takes this step, on 15 sites a nm².", "collisions_per_site_and_s_at_10_Pa": [5700.0, 5200.0, 4800.0], "log10_chance_per_collision": {"rev-vdW-DF2": [0.0, 0.0, 0.0], "r²SCAN+rVV10": [0.0, 0.0, 0.0], "optB88-vdW": [0.0, 0.0, 0.0], "RPBE": [-14.9, -13.6, -12.6], "range": [14.9, 13.6, 12.6], "range_without_RPBE": [0.0, 0.0, 0.0]}}}, "in_rev-vdW-DF2": {"apart": {"Al(CH3CH(CH2)CH3)3*": "Al to 1 Al and 1 Sc; C to 1 Sc; H to 1 Sc", "Al(CH3CH(CH2)CH3)2*": "Al to 2 Al and 1 Sc; C to 1 Sc; H to 1 Sc", "CH3CH(CH2)CH3*": "C to 1 Al and 1 Sc; C to 1 Sc; H to 1 Sc"}, "along_the_path": {"before": {"eV_against_the_top_on_the_structures_mesh": -0.05, "parting_Al1–C15_Å": 2.19, "bonded": "Al to 2 Al and 1 Sc; C to 1 Al; H to 1 Sc (×2); C to 1 Sc"}, "top": {"eV_against_the_top_on_the_structures_mesh": 0.0, "parting_Al1–C15_Å": 2.71, "bonded": "Al to 2 Al and 1 Sc; C to 1 Al; H to 1 Sc (×2); C to 1 Sc"}, "after": {"eV_against_the_top_on_the_structures_mesh": -0.55, "parting_Al1–C15_Å": 4.56, "bonded": "Al to 2 Al and 1 Sc; C to 1 Al and 1 Sc; H to 1 Sc (×2); C to 1 Sc"}}, "at_the_top": {"bonds_to_the_slab_Å": {"Al1–Al(s)": [2.66, 2.99], "Al1–Sc(s)": [2.85], "C15–Al(s)": [2.11], "H26–Sc(s)": [2.23], "C28–Sc(s)": [2.76], "H30–Sc(s)": [2.2]}, "own_bonds_Å": {"Al1–C2": 2.0, "C2–C5": 1.54, "C5–C7": 1.53, "C5–C11": 1.53, "C15–C18": 1.54, "C18–C20": 1.54, "C18–C24": 1.53, "Al1–C28": 2.03, "C28–C31": 1.55, "C31–C33": 1.53, "C31–C37": 1.53}, "bader_charge_e": -0.97, "bader_charges_e": {"Al1": 1.4, "C2": -0.66, "C5": 0.08, "C7": -0.03, "C11": 0.02, "C15": -0.65, "C18": 0.09, "C20": 0.02, "C24": -0.02, "C28": -0.71, "C31": 0.08, "C33": 0.02, "C37": 0.02}, "work_function_eV": {"clean": 4.43, "with_it": 3.98}, "d_band_centre_of_the_bonded_atoms_when_clean_eV": 1.96, "largest_move_of_a_slab_atom_Å": 0.47, "wavenumbers_cm-1": "78i 44 46 55 65 68 76 97 102 109 111 121 129 140 182 186 197 217 229 238 255 258 280 299 315 329 350 377 384 400 406 411 425 513 564 570 602 621 639 804 808 811 877 881 900 917 921 935 937 940 946 984 1004 1014 1051 1052 1070 1122 1139 1147 1149 1154 1165 1183 1188 1239 1279 1288 1293 1295 1300 1313 1316 1316 1332 1345 1357 1357 1367 1382 1386 1417 1421 1427 1434 1439 1441 1442 1444 1448 1453 1469 1475 2660 2769 2795 2823 2831 2862 2872 2882 2894 2900 2911 2923 2925 2930 2936 2940 2944 2961 2973 2985 2987 2989 2992 2994 2998 2998 3013", "structure_Å": "Al1 0.00 0.00 2.19; C2 0.66 -1.20 3.65; H3 -0.25 -1.37 4.25; H4 1.35 -0.64 4.32; C5 1.28 -2.57 3.32; H6 0.67 -3.04 2.51; C7 2.71 -2.45 2.81; H8 2.78 -1.69 2.01; H9 3.40 -2.11 3.60; H10 3.10 -3.43 2.45; C11 1.22 -3.52 4.52; H12 1.64 -4.51 4.27; H13 1.80 -3.12 5.37; H14 0.19 -3.67 4.86; C15 1.60 2.15 2.57; H16 1.36 3.23 2.63; H17 0.79 1.72 3.19; C18 2.91 1.88 3.33; H19 3.17 0.81 3.22; C20 2.72 2.18 4.82; H21 2.49 3.24 4.98; H22 1.89 1.59 5.24; H23 3.63 1.93 5.40; C24 4.09 2.69 2.78; H25 3.80 3.73 2.54; H26 4.52 2.17 1.90; H27 4.93 2.73 3.49; C28 -1.63 1.13 2.62; H29 -1.33 2.15 2.93; H30 -2.37 1.32 1.80; C31 -2.46 0.50 3.77; H32 -2.48 -0.60 3.64; C33 -1.83 0.83 5.13; H34 -1.88 1.92 5.31; H35 -0.78 0.53 5.19; H36 -2.37 0.33 5.95; C37 -3.91 0.98 3.74; H38 -4.41 0.72 2.79; H39 -3.96 2.08 3.86; H40 -4.50 0.53 4.56; Sc(s) -1.34 1.00 -0.12; Al(s) 0.90 -0.85 -0.17; Al(s) 1.47 1.95 0.47; Sc(s) 4.20 2.92 -0.18"}}, "notes": ["Whatever has over nine atoms other than H is in a wider cell than the rest. Each energy is taken against its own cell's clean slab.", "In RPBE the reactant lies above the free molecule at this structure, so that method's rates here mean little."], "run_times": ["a search for a fragment's poses with the learned potential PET-MAD (152 atoms): 2,147 s on 16 vCPUs (Intel Xeon).", "a search for a step's saddles with the learned potential PET-MAD (152 atoms): 3,283 s on 16 vCPUs (Intel Xeon).", "rev-vdW-DF2 search for a saddle and its ends in our DFT code, with the learned potential PET-MAD choosing the steps, 2 runs (152 atoms): 927 to 1,303 s each on 16 vCPUs (AMD EPYC).", "rev-vdW-DF2 relaxation of a slab in our DFT code (112 atoms): 53 s on 16 vCPUs (AMD EPYC).", "rev-vdW-DF2 single point on a slab in our DFT code, with a search for lower electronic states, 3 runs (112 to 152 atoms): 47 to 405 s each on 16 vCPUs (AMD EPYC).", "r²SCAN+rVV10 single point on a slab in our DFT code, with a search for lower electronic states, 2 runs (112 to 152 atoms): 153 to 343 s each on 16 vCPUs (AMD EPYC, Intel Xeon).", "optB88-vdW single point on a slab in our DFT code, with a search for lower electronic states, 2 runs (112 to 152 atoms): 37 to 55 s each on 16 vCPUs (AMD EPYC).", "RPBE single point on a slab in our DFT code, with a search for lower electronic states, 2 runs (112 to 152 atoms): 37 to 43 s each on 16 vCPUs (AMD EPYC).", "searches for saddles and their ends with a learned potential, and not DFT (152 atoms): 45 s on one shared H100.", "rev-vdW-DF2 force constants of an adsorbate by finite differences in our DFT code, 7 runs (152 atoms): 748 to 4,134 s each on 16 vCPUs (AMD EPYC, Intel Xeon)."]}